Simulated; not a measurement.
{"formula": "HgSe", "space_group": "F-43m", "property": "the elastic constants, and the bulk, shear and Young's moduli", "method": {"name": "small strains, starting from the crystal as relaxed in r²SCAN+D4", "program": "our DFT code", "run_in": "r²SCAN+D4", "as_run": ["Our DFT code strained the relaxed crystal, in r²SCAN+D4."], "in_general": "The cell is strained slightly along each independent direction, its atoms are relaxed, and the elastic constants are read from the stresses, in the ground state's own method and magnetic order. The moduli are Hill's means for a dense polycrystal at 0 K. They say how a perfect crystal gives at first, and nothing of when it yields or breaks. Our DFT code, VASP or ABINIT gives the forces and stresses, and our own scripts fit the constants to them. Outside our DFT code they also relax the atoms, and they correct VASP's stress for its cutoff."}, "notes": ["Our DFT code strained the relaxed crystal, in r²SCAN+D4."], "values": {"bulk_modulus_in_GPa": 52, "shear_modulus_in_GPa": 13, "Young's_modulus_in_GPa": 37}, "structure": {"cell": {"a": 6.159}, "sites": [["Hg", "4a", 0, 0, 0], ["Se", "4c", 0.25, 0.25, 0.25]], "relaxed_in": "r²SCAN+D4", "starting_structure": "a measured one from the Crystallography Open Database"}, "notes_on_the_results": {"notes": ["Elastic constants in GPa (atoms relaxed under strains of about 2%): C₁₁ = 60.9, C₁₂ = 47.4, C₄₄ = 20.8.", "A polycrystal, by Hill's mean: bulk modulus 51.9 GPa, shear modulus 13.2 GPa, Young's modulus 36.6 GPa, Poisson's ratio 0.38.", "A scan of these strained cells with the program dftd4 found no sharp step in D4."]}, "run_times": {"this_calculation": ["Our DFT code, r²SCAN+D4 relaxation in a fixed cell for the elastic constants, 2 runs (2 atoms, 19×19×19 k-mesh, 3 steps): 40 to 45 s each on 16 vCPUs (Intel Xeon).", "Our DFT code, r²SCAN+D4 relaxation in a fixed cell for the elastic constants (2 atoms, 19×19×19 k-mesh, 1 step): 16 s on 4 vCPUs (Intel Xeon).", "dftd4, D4 dispersion coefficients under strain (2 atoms): 1 s on 4 vCPUs (AMD EPYC).", "Together these used 24 vCPU-minutes."]}}